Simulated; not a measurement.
{"material": "amorphous Er₀.₅Si₀.₅O₁.₂₇N₀.₃₂ on monolayer MoS₂", "family": "amorphous insulators on monolayer channels", "design": {"channel": "MoS2", "host": "Er", "guest": "Si", "share": 0.5, "nitrogen": 0.2}, "what": "one periodic stack of amorphous Er₀.₅Si₀.₅O₁.₂₇N₀.₃₂ and monolayer MoS₂, with two interfaces", "formula": "Er23Mo12H8N15O62S24Si23", "method": "A stack is periodic, with one perfect trigonal prismatic sheet of 12 formula units between the two faces of a film of the insulator. The film was melted and quenched alone by the learned potential PET-MAD, with every mass set to 25 u, and four hydrogens on each face, which extra anions balance (two H₂O in an oxide). Restraints kept it within 21 Å, the anions apart, and each hydrogen on an anion near its face. That potential, with D3's dispersion, laid the sheet on the film and set the stack's height. Then r²SCAN+rVV10 relaxed its atoms for up to about eight steps at Γ, and r²SCAN at one other k-point lined up the sheet and the film's middle by the potentials at their atoms. The insulator's edges are medians over 6 cells of the glass alone, which PET-MAD quenched and r²SCAN relaxed. They are from PBE0 with 1/ε∞ of exact exchange, in one snapshot of PET-MAD's zero-point and 300 K vibrations. The sheet is cut from the 2H crystal, as r²SCAN+rVV10 relaxes that. Its edges are the free sheet's in HSE06, each moved as spin–orbit coupling moves r²SCAN's. The code is our DFT code, but for the crystal, the spin–orbit shifts and the glass's ε∞, which are VASP's.", "check_against_measurements": {"summary": "This method failed its check, against 20 barriers for holes by photoemission on MoS₂ and WS₂ of one or more layers. A change of insulator was 1.31 eV off (root mean square), where 0.5 was allowed and predicting no change gives 1.28. The values were 1.0 eV off, and the worst, one each of TiO₂ and ZnO, 2.5 eV. Three changes of channel on silica were 0.95 eV off, against 0.57. Six conduction edges by internal photoemission were from 0.4 eV too low to 1.4 eV too high. These figures are from before hydrogen was tethered to the anions in the melt. The channel's gap, which the barrier for electrons subtracts, is unchecked, as are the density, the permittivity and the bonds.", "properties": {}}, "known_limit": "Where our DFT code holds a lanthanide's 4f shell in the core, it uses pslibrary's PAW files with an added f projector. That projector was set by agreement with VASP, so a repeat in VASP isn't wholly independent.", "caveats": ["The barriers rest on the dipoles of the film's faces, which the potential and the assumed amount of hydrogen set, and the standard errors leave that out. The potential feels no long-range field, and nothing keeps a film unpolarised. So a stack's barriers are for the film's middle, between faces whose own can differ by 2 eV. An insulator that is grown on a sheet may meet it quite differently, and its screening of the sheet's gap isn't included.", "A stack has a gap if r²SCAN gives it over 0.3 eV at its one k-point. The others are averaged in, and the mean is unsound if they are the majority.", "The learned potential treated Er as Y. DFT has Er with its 4f shell in the core, so the edges leave out any 4f levels.", "By our own rule, a cell is partly crystallised if its cations' strongest Bragg peak is over half a perfect crystal's. Glassy ones have 0.15 to 0.4 of it, and some lie between.", "The hybrid's gaps of these glasses can miss those of real films by about 2 eV either way. Silica's is 9.9 eV against a measured 8.9 (Afanas'ev and Stesmans, 2000).", "The quick quench leaves defects in some films, such as molecules of water, or silicon with under four anions."], "against_photoemission": "This very pair wasn't compared. In the check's SiO₂ on monolayer MoS₂, the insulator's conduction edge over the channel's valence edge is 1.41 eV above one group's measured value. In the check's SiO₂ on multilayer MoS₂, the insulator's conduction edge over the channel's valence edge is 0.97 eV above one group's measured value. Nitrogen moves the valence edge, and this design may miss by another amount.", "this_stack": {"electron_barrier_ev": 2.762, "hole_barrier_ev": 0.816, "r2scan_gap_at_one_k_point_ev": 1.78}, "mean_of_all_stacks": {"electron_barrier_ev": 2.751, "hole_barrier_ev": 0.829, "percent_with_a_gap": 93.75}, "partly_crystallised": false, "strongest_bragg_peak_of_the_cations": 0.207, "closest_pair_across_without_hydrogen": {"atoms": "S–O", "angstrom": 3.16}, "hydrogens_on_no_anion": 0, "oxygens_with_two_or_more_hydrogens": 1, "silicons_with_under_four_anions": 0, "quench_ps": 14.4, "structure_from_learned_potential": {"lattice_angstrom": [[11.0, 0.0, 0.0], [-5.5, 9.526, 0.0], [0.0, 0.0, 26.047]], "sites_fractional": [["Mo", 0.1636, 0.6549, 0.0561], ["S", 0.8294, 0.3212, 0.997], ["S", 0.8317, 0.3207, 0.1162], ["Mo", 0.3299, 0.9879, 0.0568], ["S", 0.9957, 0.6548, 0.9971], ["S", 0.998, 0.6562, 0.1165], ["Mo", 0.1637, 0.1547, 0.0567], ["S", 0.8299, 0.8209, 0.9973], ["S", 0.831, 0.8225, 0.1167], ["Mo", 0.3305, 0.4873, 0.0566], ["S", 0.9968, 0.1537, 0.9968], ["S", 0.9966, 0.1548, 0.1159], ["Mo", 0.497, 0.8216, 0.0567], ["S", 0.1641, 0.4878, 0.9965], ["S", 0.1613, 0.4862, 0.1152], ["Mo", 0.4959, 0.3207, 0.0578], ["S", 0.1636, 0.9882, 0.997], ["S", 0.1633, 0.9884, 0.1164], ["Mo", 0.664, 0.655, 0.0573], ["S", 0.331, 0.3208, 0.9975], ["S", 0.3292, 0.3214, 0.1169], ["Mo", 0.8301, 0.9876, 0.0566], ["S", 0.4976, 0.655, 0.9974], ["S", 0.4968, 0.6554, 0.1164], ["Mo", 0.6633, 0.154, 0.057], ["S", 0.3309, 0.8222, 0.9969], ["S", 0.3293, 0.8209, 0.1158], ["Mo", 0.8303, 0.4876, 0.0574], ["S", 0.4966, 0.1554, 0.9976], ["S", 0.4965, 0.1538, 0.1171], ["Mo", 0.9966, 0.822, 0.0567], ["S", 0.6626, 0.4862, 0.9991], ["S", 0.6637, 0.4885, 0.1174], ["Mo", 0.9963, 0.32, 0.0559], ["S", 0.6636, 0.9879, 0.9971], ["S", 0.6637, 0.9876, 0.1167], ["O", 0.0285, 0.7708, 0.428], ["Si", 0.0477, 0.4834, 0.7815], ["Er", 0.2925, 0.0513, 0.5364], ["O", 0.3412, 0.2139, 0.5987], ["O", 0.3103, 0.0745, 0.8544], ["O", 0.9922, 0.5084, 0.631], ["O", 0.1787, 0.6372, 0.7963], ["O", 0.4665, 0.7955, 0.4906], ["N", 0.7723, 0.7336, 0.583], ["O", 0.2424, 0.2962, 0.696], ["Si", 0.442, 0.7427, 0.3458], ["O", 0.76, 0.1715, 0.7487], ["Er", 0.9378, 0.9107, 0.4048], ["O", 0.1735, 0.4348, 0.3741], ["O", 0.9359, 0.2238, 0.4882], ["Er", 0.7901, 0.07, 0.6812], ["Si", 0.3154, 0.4647, 0.4031], ["O", 0.0073, 0.7976, 0.3275], ["O", 0.5915, 0.4387, 0.5849], ["Er", 0.1526, 0.1167, 0.6424], ["Er", 0.0185, 0.6697, 0.571], ["Er", 0.561, 0.2678, 0.6357], ["O", 0.2535, 0.3127, 0.281], ["N", 0.5537, 0.7083, 0.3142], ["Si", 0.6877, 0.9964, 0.394], ["Si", 0.8489, 0.706, 0.3052], ["O", 0.1231, 0.2356, 0.5528], ["Er", 0.1934, 0.4739, 0.282], ["N", 0.6574, 0.5781, 0.8861], ["Si", 0.3036, 0.7378, 0.7563], ["Er", 0.441, 0.4047, 0.7385], ["Er", 0.7604, 0.7018, 0.6797], ["O", 0.6387, 0.3503, 0.4174], ["Si", 0.5745, 0.5659, 0.3344], ["O", 0.0622, 0.0773, 0.4627], ["O", 0.9952, 0.4753, 0.2922], ["Si", 0.767, 0.1366, 0.4738], ["Si", 0.6013, 0.0432, 0.5793], ["N", 0.7443, 0.4643, 0.6815], ["Si", 0.9195, 0.5475, 0.6777], ["N", 0.7313, 0.1695, 0.413], ["O", 0.7469, 0.3092, 0.2347], ["Si", 0.1281, 0.8327, 0.7016], ["Er", 0.5868, 0.1283, 0.2726], ["O", 0.5921, 0.893, 0.5877], ["Er", 0.098, 0.4075, 0.5965], ["N", 0.0848, 0.1286, 0.8567], ["Er", 0.7285, 0.352, 0.7578], ["Er", 0.4156, 0.2094, 0.4156], ["O", 0.2927, 0.9893, 0.4439], ["O", 0.2779, 0.43, 0.4629], ["O", 0.7307, 0.9786, 0.4552], ["O", 0.3829, 0.661, 0.7326], ["O", 0.8081, 0.8126, 0.274], ["O", 0.7973, 0.7812, 0.4589], ["O", 0.7834, 0.75, 0.76], ["O", 0.6634, 0.9713, 0.2705], ["Er", 0.4571, 0.6938, 0.6527], ["Er", 0.3813, 0.395, 0.5437], ["O", 0.9143, 0.3997, 0.8205], ["O", 0.2368, 0.769, 0.7041], ["Er", 0.7841, 0.5817, 0.4413], ["Er", 0.08, 0.654, 0.3575], ["O", 0.9908, 0.1022, 0.7405], ["Si", 0.0124, 0.1317, 0.5102], ["N", 0.4039, 0.1763, 0.3172], ["Si", 0.093, 0.2677, 0.7194], ["O", 0.3204, 0.5252, 0.5965], ["O", 0.6938, 0.1536, 0.6252], ["Er", 0.9052, 0.1864, 0.8111], ["Er", 0.6582, 0.8036, 0.5143], ["Si", 0.5301, 0.4671, 0.8451], ["O", 0.9666, 0.5129, 0.7334], ["O", 0.4887, 0.5566, 0.8062], ["N", 0.0967, 0.3672, 0.7667], ["O", 0.6779, 0.1219, 0.5238], ["O", 0.2842, 0.2043, 0.7841], ["O", 0.8345, 0.5735, 0.271], ["O", 0.5387, 0.4556, 0.2857], ["O", 0.6489, 0.8494, 0.6962], ["N", 0.2275, 0.7113, 0.4303], ["O", 0.5011, 0.229, 0.7177], ["O", 0.459, 0.0508, 0.5805], ["Si", 0.1803, 0.8244, 0.4559], ["Si", 0.9075, 0.8996, 0.5859], ["O", 0.2826, 0.6237, 0.2226], ["O", 0.2288, 0.9934, 0.681], ["O", 0.4257, 0.911, 0.2351], ["N", 0.7392, 0.6355, 0.3573], ["Si", 0.3894, 0.3242, 0.3071], ["O", 0.4162, 0.6444, 0.4022], ["O", 0.1746, 0.8182, 0.5178], ["Er", 0.3499, 0.0484, 0.7633], ["O", 0.2896, 0.6913, 0.3223], ["Si", 0.4007, 0.773, 0.4361], ["O", 0.8237, 0.5599, 0.5258], ["O", 0.7809, 0.9584, 0.8189], ["N", 0.9159, 0.4753, 0.4085], ["O", 0.0136, 0.2535, 0.6633], ["Si", 0.698, 0.5743, 0.553], ["O", 0.3864, 0.2429, 0.4918], ["O", 0.8817, 0.9984, 0.5424], ["O", 0.9087, 0.9602, 0.6426], ["Si", 0.2595, 0.1972, 0.8455], ["O", 0.381, 0.3433, 0.872], ["N", 0.5068, 0.8903, 0.3853], ["O", 0.0692, 0.9369, 0.5765], ["O", 0.5877, 0.3898, 0.8068], ["Er", 0.9571, 0.9268, 0.7952], ["O", 0.4169, 0.8862, 0.7814], ["Si", 0.7651, 0.3327, 0.3913], ["O", 0.5895, 0.5725, 0.5084], ["O", 0.5341, 0.562, 0.6785], ["N", 0.4247, 0.4235, 0.3691], ["Si", 0.8329, 0.4249, 0.2777], ["O", 0.1123, 0.8709, 0.7615], ["N", 0.9872, 0.725, 0.6663], ["N", 0.7884, 0.9617, 0.3562], ["O", 0.0696, 0.5205, 0.5338], ["Er", 0.6054, 0.7847, 0.7784], ["Er", 0.082, 0.464, 0.4578], ["Si", 0.7111, 0.8722, 0.3007], ["O", 0.7375, 0.3175, 0.3281], ["H", 0.304, 0.6077, 0.1884], ["H", 0.3466, 0.814, 0.2298], ["H", 0.3102, 0.0886, 0.3087], ["H", 0.5049, 0.8926, 0.2388], ["H", 0.3187, 0.0413, 0.8878], ["H", 0.0565, 0.1083, 0.8945], ["H", 0.7226, 0.5479, 0.901], ["H", 0.6338, 0.6282, 0.9135]]}, "structure_after_r2scan": {"lattice_angstrom": [[11.0, 0.0, 0.0], [-5.5, 9.526, 0.0], [0.0, 0.0, 26.047]], "sites_fractional": [["Mo", 0.1445, 0.5652, 0.0639], ["S", 0.8111, 0.2323, 0.0033], ["S", 0.8116, 0.2317, 0.1234], ["Mo", 0.3113, 0.8991, 0.0635], ["S", 0.9778, 0.5655, 0.004], ["S", 0.9777, 0.5649, 0.124], ["Mo", 0.1447, 0.0657, 0.0636], ["S", 0.8124, 0.7327, 0.0039], ["S", 0.811, 0.7318, 0.1238], ["Mo", 0.3102, 0.3982, 0.0635], ["S", 0.9775, 0.0647, 0.0036], ["S", 0.9778, 0.0658, 0.1235], ["Mo", 0.4776, 0.7326, 0.0637], ["S", 0.1443, 0.3991, 0.0035], ["S", 0.1434, 0.3976, 0.1235], ["Mo", 0.478, 0.233, 0.0633], ["S", 0.1444, 0.8987, 0.0037], ["S", 0.1449, 0.8993, 0.1237], ["Mo", 0.6453, 0.5654, 0.0634], ["S", 0.3107, 0.2321, 0.0033], ["S", 0.3113, 0.2323, 0.1236], ["Mo", 0.8108, 0.8984, 0.0638], ["S", 0.4774, 0.5655, 0.0039], ["S", 0.4785, 0.5653, 0.1229], ["Mo", 0.6449, 0.0656, 0.0633], ["S", 0.3109, 0.7319, 0.0038], ["S", 0.3109, 0.7328, 0.1237], ["Mo", 0.811, 0.3984, 0.0638], ["S", 0.4778, 0.0657, 0.0034], ["S", 0.4788, 0.0671, 0.123], ["Mo", 0.978, 0.7321, 0.064], ["S", 0.6452, 0.3988, 0.0035], ["S", 0.6444, 0.3989, 0.1237], ["Mo", 0.9777, 0.232, 0.0632], ["S", 0.6445, 0.8984, 0.0037], ["S", 0.6439, 0.899, 0.1239], ["O", 0.0346, 0.799, 0.4264], ["Si", 0.0515, 0.5115, 0.777], ["Er", 0.2966, 0.078, 0.5351], ["O", 0.3494, 0.2424, 0.5956], ["O", 0.3103, 0.0984, 0.8464], ["O", 0.0042, 0.5366, 0.6283], ["O", 0.1826, 0.6658, 0.7919], ["O", 0.475, 0.8224, 0.4883], ["N", 0.7788, 0.7623, 0.5805], ["O", 0.2509, 0.3253, 0.6916], ["Si", 0.443, 0.7622, 0.3438], ["O", 0.7689, 0.2015, 0.7421], ["Er", 0.9446, 0.9392, 0.4054], ["O", 0.1789, 0.4548, 0.3767], ["O", 0.9423, 0.251, 0.4857], ["Er", 0.7993, 0.096, 0.6777], ["Si", 0.323, 0.4885, 0.4054], ["O", 0.0115, 0.8136, 0.3256], ["O", 0.5976, 0.4651, 0.582], ["Er", 0.1595, 0.1497, 0.6374], ["Er", 0.0234, 0.6914, 0.5682], ["Er", 0.567, 0.2934, 0.6319], ["O", 0.2384, 0.31, 0.2921], ["N", 0.5584, 0.7305, 0.3138], ["Si", 0.6918, 0.0186, 0.3927], ["Si", 0.8525, 0.727, 0.3042], ["O", 0.1287, 0.264, 0.5516], ["Er", 0.183, 0.4738, 0.2883], ["N", 0.6565, 0.5907, 0.8848], ["Si", 0.3078, 0.7737, 0.7529], ["Er", 0.4499, 0.4274, 0.7335], ["Er", 0.7668, 0.7265, 0.6755], ["O", 0.6504, 0.3799, 0.4209], ["Si", 0.5755, 0.5855, 0.3332], ["O", 0.0672, 0.1037, 0.4613], ["O", 0.999, 0.5008, 0.2928], ["Si", 0.7725, 0.1611, 0.4724], ["Si", 0.6038, 0.0657, 0.5776], ["N", 0.7496, 0.4889, 0.6762], ["Si", 0.9253, 0.5746, 0.6733], ["N", 0.7361, 0.1939, 0.4114], ["O", 0.7518, 0.3262, 0.2369], ["Si", 0.1311, 0.8621, 0.6955], ["Er", 0.5989, 0.1564, 0.279], ["O", 0.5941, 0.915, 0.5852], ["Er", 0.1118, 0.4391, 0.5946], ["N", 0.0856, 0.1538, 0.8498], ["Er", 0.7346, 0.3772, 0.7521], ["Er", 0.4315, 0.2359, 0.4176], ["O", 0.3017, 0.0163, 0.4438], ["O", 0.2858, 0.4611, 0.4656], ["O", 0.7365, 0.0032, 0.4538], ["O", 0.3991, 0.7078, 0.7304], ["O", 0.8122, 0.8355, 0.2737], ["O", 0.8033, 0.8074, 0.4572], ["O", 0.7942, 0.7742, 0.7551], ["O", 0.663, 0.9945, 0.2727], ["Er", 0.4683, 0.7242, 0.6509], ["Er", 0.3903, 0.4227, 0.5429], ["O", 0.9168, 0.4231, 0.8153], ["O", 0.2388, 0.7975, 0.6997], ["Er", 0.7959, 0.6123, 0.4396], ["Er", 0.0858, 0.6779, 0.3573], ["O", 0.9958, 0.1322, 0.7359], ["Si", 0.0181, 0.1592, 0.509], ["N", 0.4155, 0.1988, 0.3213], ["Si", 0.101, 0.2977, 0.7145], ["O", 0.3313, 0.5526, 0.5958], ["O", 0.6938, 0.1734, 0.6243], ["Er", 0.9088, 0.2137, 0.8037], ["Er", 0.6646, 0.8305, 0.5127], ["Si", 0.5344, 0.4845, 0.8407], ["O", 0.9686, 0.5429, 0.7303], ["O", 0.4986, 0.5762, 0.8004], ["N", 0.1014, 0.3968, 0.7611], ["O", 0.685, 0.1466, 0.5227], ["O", 0.288, 0.2359, 0.7788], ["O", 0.8331, 0.594, 0.2681], ["O", 0.5264, 0.4724, 0.2845], ["O", 0.6631, 0.8752, 0.6915], ["N", 0.2322, 0.7369, 0.4296], ["O", 0.506, 0.2584, 0.7123], ["O", 0.4628, 0.076, 0.5768], ["Si", 0.1861, 0.8513, 0.455], ["Si", 0.9152, 0.928, 0.5836], ["O", 0.3042, 0.5749, 0.2259], ["O", 0.2313, 0.0235, 0.6749], ["O", 0.4234, 0.9565, 0.2386], ["N", 0.741, 0.6516, 0.355], ["Si", 0.3875, 0.3388, 0.3111], ["O", 0.4193, 0.6677, 0.4012], ["O", 0.1777, 0.8444, 0.5169], ["Er", 0.3476, 0.079, 0.7564], ["O", 0.2885, 0.7058, 0.3206], ["Si", 0.4059, 0.7986, 0.4344], ["O", 0.8307, 0.5893, 0.5233], ["O", 0.7842, 0.9839, 0.8097], ["N", 0.9263, 0.5031, 0.4085], ["O", 0.0211, 0.2795, 0.658], ["Si", 0.704, 0.6027, 0.5508], ["O", 0.388, 0.2685, 0.4908], ["O", 0.8854, 0.0257, 0.5403], ["O", 0.9194, 0.9906, 0.6401], ["Si", 0.2609, 0.2227, 0.84], ["O", 0.3834, 0.3655, 0.868], ["N", 0.5103, 0.9131, 0.3827], ["O", 0.078, 0.9721, 0.5725], ["O", 0.5926, 0.4073, 0.8027], ["Er", 0.9628, 0.9591, 0.7881], ["O", 0.4073, 0.9249, 0.7784], ["Si", 0.7738, 0.3609, 0.3926], ["O", 0.5938, 0.6023, 0.5073], ["O", 0.542, 0.5933, 0.6782], ["N", 0.4315, 0.4457, 0.3717], ["Si", 0.8366, 0.4496, 0.278], ["O", 0.1137, 0.9034, 0.7549], ["N", 0.9913, 0.7513, 0.6602], ["N", 0.7934, 0.982, 0.3561], ["O", 0.0772, 0.5463, 0.5319], ["Er", 0.6177, 0.8017, 0.7719], ["Er", 0.0903, 0.4901, 0.4573], ["Si", 0.7143, 0.894, 0.3006], ["O", 0.7421, 0.3477, 0.3295], ["H", 0.3869, 0.5852, 0.2101], ["H", 0.3274, 0.8814, 0.2343], ["H", 0.3222, 0.1078, 0.3152], ["H", 0.4819, 0.9125, 0.2355], ["H", 0.3123, 0.0539, 0.8778], ["H", 0.0541, 0.1347, 0.8872], ["H", 0.7327, 0.5686, 0.894], ["H", 0.6241, 0.6177, 0.9169]]}, "definitions": "The barrier for holes is the channel's valence edge less the insulator's, and that for electrons is the insulator's conduction edge less the channel's. By our own rule, the glass's valence edge passes over one filled level for every 20 anions, which in oxides usually puts it 0.2 to 0.7 eV under the highest, and with nitrogen can put it further. Its conduction edge passes over up to as many empty levels that are spread over fewer than ten atoms.", "run_times": ["r²SCAN and HSE06 on the channel in our DFT code, 2 runs (3 to 12 atoms): 8 to 30 s each on 16 vCPUs (AMD EPYC, Intel Xeon).", "melt, quench and vibrations of the glass with PET-MAD, 6 runs (109 atoms): 1,514 to 2,383 s each on 4 vCPUs (AMD EPYC).", "r²SCAN relaxation of the glass in our DFT code, 6 runs (109 atoms): 130 to 353 s each on 16 vCPUs (AMD EPYC).", "levels of the glass in our DFT code, once with HSE06 and twice with dielectric-dependent PBE0, 6 runs (109 atoms): 195 to 494 s each on 16 vCPUs (AMD EPYC).", "melt and quench of the film with PET-MAD, 16 runs (131 atoms): 1,074 to 2,327 s each on 4 vCPUs (AMD EPYC, Intel Xeon).", "relaxation of the sheet on the film with PET-MAD and D3, 16 runs (167 atoms): 267 to 628 s each on 4 vCPUs (AMD EPYC, Intel Xeon).", "r²SCAN+rVV10 relaxation of the stack in our DFT code, 16 runs (167 atoms): 68 to 155 s each on 16 vCPUs (AMD EPYC, Intel Xeon)."]}